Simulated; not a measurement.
{"formula": "Ti4ON3", "space_group": "Pm-3m", "property": "optical response and colour of a metal", "method": {"name": "r²SCAN", "program": "dft", "known_error": "In our tests on 21 metals, its reflectance near 633 nm missed the measured one by 4 percentage points in the median, but by 19 to 28 in copper, TiN and AuAl₂, and in an earlier test by 38 in VN."}, "notes": ["The spectrum is that of independent particles, without local fields or spin–orbit coupling. The free electrons' damping isn't calculated, but taken as 0.1 eV. The transitions between bands are smeared by 0.1 eV, and their lifetimes, which would smooth peaks and dips, are left out.", "A reflectance is a flat surface's at normal incidence, and the colour is that of its mirror reflection in daylight. They and ε are means over polarisations. The film is free-standing and has that mean ε, and the sunlight is AM1.5G. The sphere is far smaller than the wavelength, and a value for a range is a mean over photon energy.", "The lowest plasmon is taken as the first energy at which ε₁ rises through zero with an ε₂ under 2, or under 5 if that zero is sharp. The strongest peak of energy loss can lie far higher."], "values": {"unscreened_plasma_energy_of_free_electrons_eV": 7.65, "lowest_plasmon_eV": 3.18, "interband_onset_eV": null, "width_of_clear_window_above_plasmon_eV": 0.0, "reflectance_percent": {"450 nm": 57, "550 nm": 80, "633 nm": 87, "650 nm": 88}, "permittivity_at_633_nm": {"ε1": -13, "ε2": 3.5}, "interband_ε2": {"0.5 eV": 70, "0.75 eV": 16, "1 eV": 8.5, "1.25 eV": 6.5, "1.5 eV": 4.5, "2 eV": 2.7, "3 eV": 2.0, "5 eV": 4.9}, "plasmonic_quality_−ε1/ε2_at_633_nm": 3.6, "colour_CIELAB": {"L*": 92, "a*": -2, "b*": 19, "C*": 19}, "sunlight_absorbed_by_an_opaque_piece_percent": 18, "daylight_through_a_10_nm_film_percent": 60, "absorption_of_a_small_sphere_in_water_um2_per_um3": {"400 to 700 nm": 55, "700 to 1350 nm": 1.5}, "mean_interband_ε2_from_800_to_2500_nm": 14}, "structure": {"cell": {"a": 4.238}, "sites": [["Ti", "1a", 0, 0, 0], ["Ti", "3c", 0, 0.5, 0.5], ["O", "1b", 0.5, 0.5, 0.5], ["N", "3d", 0.5, 0, 0]], "relaxed_in": "r²SCAN", "starting_structure": "an ordered model of a disordered alloy, made by putting other elements into a structure from the Materials Project or the Crystallography Open Database and relaxing it with the learned potential PET-OMat"}, "ground_state": {"method": "r²SCAN", "program": "dft", "energy_above_hull_meV_per_atom": 59, "magnetic_order": "none"}, "notes_on_the_results": {"notes": ["With the transitions between bands, the lowest plasmon lies at 3.18 eV, where the mean ε₁ rises through zero and ε₂, with the free electrons' part, is 2.1. With such a loss a zero counts only if its width is under a fifth of its energy, and this one's width is 0.53 eV.", "Up to 8 eV, the mean ε₂ of the transitions between bands has a local peak of 8.4 at 6.9 eV. It is already over 1 at 0.3 eV, the lowest energy that is looked at, so no onset is given. It is over 1 at the plasmon, so no clear window, in which it would stay under 1, opens there.", "Between 0.5 and 5 eV, a small sphere of it in water absorbs with its most prominent peak at 2.71 eV, where its cross-section for each volume is 113 μm² per μm³ and ε is −3.3 + 2.5i. The sphere's plasmon needs ε₁ near −3.5 and a small ε₂."]}, "run_times": {"this_property": ["r²SCAN single point with independent-particle optics (8 atoms, 864 k-points, 47 empty bands): 3.0 min on 4 vCPUs (AMD EPYC)."]}}